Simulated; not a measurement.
{"formula": "HfGaSi", "space_group": "Cmcm", "property": "plasma frequency and Fermi velocity", "method": {"name": "r²SCAN", "program": "The DFT code and BoltzTraP2 26.3.1", "known_error": "In our tests on 28 metals, its plasma frequencies missed the measured ones by 13% in the median and were mostly too high, most of all in the magnets Fe and FeSn, at 1.7 and 2.6 times the measured."}, "notes": ["BoltzTraP2 interpolated the bands from 860 irreducible k-points. The sums over the Fermi surface are at 300 K, without spin–orbit coupling. The plasma frequency is Drude's, unscreened. All electrons are taken to have one mean free path λ, which isn't calculated. Correlations that make electrons heavier are left out."], "values": {"plasma_frequency_eV": 5.12, "rms_fermi_velocity_1e5_m_per_s": 6.86, "resistivity_times_mean_free_path_1e-16_ohm_m2": 14.0, "lowest_plasma_frequency_eV": 4.16, "highest_plasma_frequency_eV": 5.57, "resistivity_times_mean_free_path_along_best_axis_1e-16_ohm_m2": 11.6, "resistivity_times_mean_free_path_along_worst_axis_1e-16_ohm_m2": 18.9}, "structure": {"cell": {"a": 3.771, "b": 14.505, "c": 3.699}, "sites": [["Hf", "4c", 0, 0.0952, 0.25], ["Ga", "4c", 0, 0.7516, 0.25], ["Si", "4c", 0, 0.4419, 0.25]], "relaxed_in": "r²SCAN", "starting_structure": "a calculated one from the Alexandria database"}, "ground_state": {"method": "r²SCAN", "program": "dft", "energy_above_hull_meV_per_atom": 42, "magnetic_order": "none"}, "notes_on_the_results": {"notes": ["The plasma frequency is 5.57 eV along a, 5.52 along c and 4.16 along b, with a root mean square of 5.12. On their own k-mesh, these sums have 0.36 states per eV and atom at the Fermi level.", "The resistivity times λ is 11.6 × 10⁻¹⁶ Ω m² along c, 13.2 along a and 18.9 along b, with a harmonic mean of 14.0."]}, "run_times": {"this_property": ["r²SCAN single point with band energies (6 atoms, 448 k-points, bands at 138 k-points): 15 s on 4 vCPUs (AMD EPYC).", "r²SCAN single point with band energies, 4 runs (6 atoms, 448 k-points): from 7 s (bands at 320 k-points) to 10 s (bands at 860 k-points) on 16 vCPUs (AMD EPYC), summing to 36 s.", "BoltzTraP2, band interpolation and Boltzmann transport, 3 runs (6 atoms, 4 bands): from 8 s (138 irreducible k-points) to 10 s (860 irreducible k-points) on 4 vCPUs (Intel Xeon), summing to 27 s.", "Together these used 12 vCPU-minutes."]}}